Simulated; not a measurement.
{"formula": "YbIn2", "space_group": "P6_3/mmc", "property": "phonon-limited electrical resistivity", "method": {"name": "Harmonic phonons and their coupling to the electrons by linear response in r²SCAN, without spin–orbit coupling, and then the Boltzmann equation, whose result our own script scales to the converged plasma energy", "program": "dft", "known_error": "In our tests it gave 0.35 to 1.6 times the measured resistivities of 37 compounds, and typically 0.85 times, but no crystal in those tests has f electrons among its bands."}, "notes": ["The mesh of phonons stands for a supercell 20 Å wide. The electrons' smearing of 0.4 eV, with which the phonons were calculated, can hide a weak charge-density wave. For the sums over the Fermi surface, the phonons and their coupling were interpolated onto a much denser mesh.", "The resistivity that is given without an axis is the inverse of the conductivity's mean over directions, the mean free path is a mean too, and the plasma energy a root mean square.", "r²SCAN treats the f electrons of Yb as ordinary band electrons, which is wrong where they are nearly localised. Their repulsion, which is left out, makes them heavier and scatters the carriers, so the real resistivity may be several times higher. Spin–orbit coupling is left out, which may matter with Yb.", "In our tests on 20 superconductors, λ in r²SCAN was typically 1.5 times the value inferred from experiment.", "The remaining notes are on the crystal's structure and ground state.", "r²SCAN binds trivalent Yb too weakly, by about 0.6 eV for each Yb atom beyond its usual error, and divalent YbCl₂ by 0.4, in our tests against measurement. It also puts Yb's filled 4f levels too high, which narrows the gap of a compound of divalent Yb or closes it."], "caution": "Some of these results are doubtful; see the notes after them.", "structure": {"cell": {"a": 4.891, "c": 7.58}, "sites": [["Yb", "2b", 0, 0, 0.25], ["In", "4f", "1/3", "2/3", 0.046]], "relaxed_in": "r²SCAN", "starting_structure": "a calculated one from the Materials Project"}, "values": {"resistivity_300K_microohm_cm": 20, "resistivity_by_axis_300K_microohm_cm": {"a": 16, "c": 37}, "resistivity_rise_300K_percent_per_K": 0.34, "resistivity_77K_microohm_cm": 4.1, "resistivity_of_8nm_wire_along_best_of_three_axes_300K_microohm_cm": 49, "current_weighted_mean_free_path_300K_nm": 24, "drude_lifetime_300K_fs": 43, "electronic_thermal_conductivity_by_wiedemann_franz_300K_W_per_m_K": 37, "plasma_energy_eV": 2.4, "plasma_energy_by_axis_eV": {"a": 2.7, "c": 1.7}, "root_mean_square_fermi_speed_1e6_m_per_s": 0.46, "states_of_both_spins_at_fermi_level_per_eV_per_atom": 0.28, "electron_phonon_coupling_lambda": 0.09, "transport_electron_phonon_coupling": 0.1, "phonon_energy_below_which_half_of_the_transport_coupling_lies_meV": 9.6, "phonon_energy_below_which_half_of_the_resistivity_at_77K_lies_meV": 8.9}, "ground_state": {"method": "r²SCAN", "program": "dft", "energy_above_hull_meV_per_atom": 0, "magnetic_order": "none"}, "notes_on_the_results": {"notes": ["The density of states is averaged over much less than 0.1 eV, and a mean over that range differs from it.", "In μΩ cm, the resistivity is 1207 times the transport coupling, λ_tr, over the square of the plasma energy in eV, times 0.98 for how fully 300 K excites the phonons, and times 0.91 for the rest: the current favours the states that scatter least, and the bands change within kT of the Fermi level. The rise with temperature and the value at 77 K are by Ziman's formula, which at 77 K lay 10 to 80% above the full Boltzmann equation in our tests.", "The wire is a square one along a, the best of three directions at right angles, whose walls scatter every electron diffusely. Wires in other directions may differ: in our two tests on cubic metals, they gave up to 7% more in NiAl, and about twice as much in ReO₃.", "The mean free path isn't scaled to the converged plasma energy, and its convergence with the mesh for the Fermi surface wasn't checked. With an eighth of the points on the mesh for the Fermi surface, the resistivity comes out 15% higher, and changes by up to 16% along single directions, and the wire's differs by 5%. That is usually mostly the coarser mesh's own error, and no error bar. The full mesh's density of states is within 3% of the converged one. There were 2 runs, in which the phonons' mesh, the k-points and the Fermi surface's mesh stood for supercells of the following widths. At 15, 29 and 88 Å, the interpolated phonons lacked their usual correction, and λ was 0.092. The run at 20, 39 and 117 Å gave this result. At q = (0.5, 0, 0.5) in the reciprocal axes of the cell that is given, where a distortion would double the primitive cell, the phonons are merely interpolated, so an instability there could be missed. The usual correction of the interpolated phonons, from a finer mesh of k-points, couldn't be had, so they are interpolated plainly, which can put λ a fifth or more off.", "The remaining notes are on the crystal's structure and ground state.", "Learned potentials relaxed some other structures of this formula and put them higher, and DFT didn't calculate them, so one may still be lower.", "Spin–orbit coupling takes the ground state's density of states at the Fermi level from 0.31 to 1.76 per eV per atom. So large a change may come from a sharp peak, and is then unreliable."]}, "run_times": {"this_property": ["r²SCAN single point, 2 runs (6 atoms): 12 s (75 k-points) and 15 s (700 k-points) on 4 vCPUs (Intel Xeon).", "r²SCAN relaxation (6 atoms, 320 k-points, 2 steps): 18 s on 4 vCPUs (Intel Xeon).", "r²SCAN DFPT electron–phonon coupling with its ground state, Boltzmann resistivity and Eliashberg equations (6 atoms, 144 k-points, 18-point q-mesh, 3,888-point fine k- and q-mesh): 1.8 h on 16 vCPUs (Intel Xeon).", "r²SCAN DFPT electron–phonon coupling with its ground state, Boltzmann resistivity and Eliashberg equations (6 atoms, 384 k-points, 48-point q-mesh, 10,368-point fine k- and q-mesh): 3.9 h on 60 vCPUs (Intel Xeon).", "Together these used 261 vCPU-hours."]}}